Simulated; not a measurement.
{"material": "amorphous Si₇₄Ti₂₁Ge₅ oxide", "family": "silicate glasses and oxynitrides", "design": {"base": "Si", "second": "Ti", "second_percent": 21, "third": "Ge", "third_percent": 5, "fourth": null, "fourth_percent": 0, "nitrogen": 0}, "nominal_atomic_percent": {"Ge": 1.67, "O": 66.67, "Si": 24.67, "Ti": 7.0}, "method": "One cell of this glass, which learned potentials quenched from the melt and DFT then relaxed. One cell's values scatter about the glass's. Springs kept the hot anions from pairing. So fast a quench leaves more disorder than a real glass has, and the composition may really crystallise or unmix. VASP then calculated the cells in r²SCAN+rVV10 at one k-point, without spin. A cell counts as relaxed if no force is over 0.15 eV/Å. A learned potential proposes how the ions follow a strain or a field, and directions in which it slides are pinned. That can leave one cell's modulus a fifth too high. The moduli are Voigt's averages, an upper bound. Neighbours are counted within 1.32 times the cation's usual distance to its three nearest anions, and their means are over the cations. The mean bond length averages each kind of bond's median. The formation energy is from the elements' crystals and molecules, whose runs had their own cutoff and k-meshes, with no correction. The electrons' responses are plain r²SCAN's. The spectrum is of independent electrons on a finer mesh, with the empty bands raised by HSE06's shift. Tauc's line is fitted where α is 30,000 to 200,000 per cm, and no gap is given where it ends well below the cells' lowest transitions. The index is at 633 nm, from ε∞ in a finite field, with that spectrum's dispersion.", "check_against_measurements": {"summary": "Against measurements on dense films and bulk glasses of oxides and oxynitrides, this method's mean error, and its root-mean-square error in a change, were: density 1% low and 5% (45 cases); Young's modulus 18% low and 21% (29 cases); index 1% high and 3% (34 cases); dielectric constant κ 3% low and 37% (76 cases); Tauc gap 13% low and 23% (31 cases, and 1 with no value). Over amorphous materials of all sorts, they were 1% high and 2% for 50 bond lengths, and 1% high and 13% for 53 coordination numbers. No formation energy or thermal conductivity was compared.", "properties": {"density": {"bar": "met", "least_change_taken_as_resolved": "12%"}, "Young's modulus": {"bar": "missed, with an error in a change of 21% (23% among films), against a bar of 11% and 64% for predicting no change", "least_change_taken_as_resolved": "26%"}, "refractive index": {"bar": "missed, with an error in a change of 4.1% among films, against a bar of 3.5% and 19% for predicting no change", "least_change_taken_as_resolved": "7%"}, "dielectric constant κ": {"bar": "missed, with an error in a change of 37% (45% among films), against a bar of 15% and 90% for predicting no change", "least_change_taken_as_resolved": "57%"}, "Tauc gap": {"bar": "missed, with an error in a change of 23%, against a bar of 9% and 39% for predicting no change", "least_change_taken_as_resolved": "26%"}, "mean bond length": {"bar": "missed, with an error in a change of 2.7% among films, against a bar of 2% and 22% for predicting no change", "least_change_taken_as_resolved": "4%"}, "mean coordination number": {"bar": "missed, with an error in a change of 13% (15% among films), against a bar of 10% and 69% for predicting no change", "least_change_taken_as_resolved": "17%"}}}, "atoms_in_the_cell": {"Ge": 1, "O": 66, "Si": 25, "Ti": 7}, "density_g_per_cm3": 2.388, "youngs_modulus_gpa": 60.114, "mean_coordination": 4.152, "mean_bond_length_angstrom": 1.672, "formation_energy_ev_per_atom": -2.948, "bulk_modulus_gpa": 37.342, "shear_modulus_gpa": 24.403, "failures": [], "structure_from_the_learned_potential": {"cubic_cell_side_angstrom": 11.455, "positions_angstrom": {"Ge": [[6.024, 11.388, 10.424]], "O": [[5.27, 6.213, 3.47], [10.206, 10.072, 1.257], [9.668, 3.247, 1.631], [7.105, 0.071, 9.104], [0.51, 2.176, 8.746], [3.15, 5.772, 11.128], [9.37, 4.335, 10.776], [4.801, 10.774, 3.976], [1.217, 10.687, 3.676], [4.791, 10.067, 7.116], [0.478, 1.083, 1.853], [3.61, 1.004, 5.397], [7.333, 3.174, 0.406], [8.83, 7.026, 10.284], [3.694, 4.011, 3.754], [7.704, 8.193, 0.915], [6.95, 2.799, 9.274], [9.828, 0.794, 11.351], [5.508, 3.793, 2.28], [0.903, 1.733, 4.278], [3.169, 3.456, 1.034], [9.331, 9.803, 10.191], [3.576, 1.18, 8.004], [7.934, 10.345, 2.456], [4.446, 7.67, 7.173], [5.497, 10.716, 1.453], [2.596, 3.532, 9.89], [6.796, 8.593, 8.944], [10.037, 7.165, 1.926], [6.258, 4.227, 4.899], [2.364, 0.963, 10.233], [0.45, 6.154, 6.703], [0.261, 10.53, 10.592], [0.536, 2.764, 11.218], [0.94, 8.224, 2.857], [3.145, 9.503, 2.305], [2.164, 2.837, 6.425], [10.182, 0.164, 3.457], [0.328, 8.286, 8.304], [4.835, 3.038, 6.603], [5.943, 1.826, 4.418], [9.612, 5.041, 5.733], [4.265, 7.813, 9.866], [3.943, 1.532, 2.764], [1.839, 8.111, 10.681], [9.895, 3.816, 8.061], [5.067, 3.999, 10.717], [7.725, 7.203, 3.278], [4.512, 10.726, 9.782], [11.036, 2.286, 6.339], [9.452, 1.269, 8.151], [7.709, 3.346, 6.642], [8.104, 5.494, 1.339], [10.985, 6.656, 4.316], [6.656, 1.283, 6.647], [5.742, 8.673, 2.48], [11.205, 5.918, 9.225], [2.339, 10.29, 8.65], [6.942, 10.073, 11.254], [0.541, 4.271, 4.897], [5.58, 1.445, 11.129], [5.912, 8.307, 4.992], [8.316, 5.671, 7.984], [9.992, 9.055, 3.659], [2.241, 6.475, 8.697], [2.794, 8.836, 4.805]], "Si": [[9.552, 10.308, 2.729], [3.212, 0.113, 9.137], [8.783, 4.49, 6.994], [1.511, 2.34, 10.003], [4.002, 3.119, 2.377], [0.339, 0.546, 3.37], [3.57, 2.053, 6.635], [10.879, 7.771, 3.192], [2.896, 6.997, 10.106], [1.994, 9.288, 3.475], [3.502, 4.194, 11.064], [4.629, 9.993, 2.581], [6.863, 9.667, 1.428], [0.851, 2.795, 5.483], [10.237, 10.687, 11.203], [5.265, 4.598, 3.708], [6.246, 2.894, 10.714], [10.609, 2.332, 7.886], [4.626, 0.962, 4.156], [0.711, 6.693, 8.19], [6.282, 2.758, 5.809], [8.438, 6.973, 1.831], [11.132, 5.524, 5.429], [6.192, 7.502, 3.665], [8.608, 4.078, 0.719]], "Ti": [[7.601, 1.516, 8.114], [9.47, 5.537, 9.446], [1.105, 9.327, 9.566], [5.031, 8.776, 8.503], [8.002, 8.6, 10.281], [10.795, 2.032, 0.838], [4.373, 8.895, 5.856]]}}, "structure_relaxed_by_dft": {"cubic_cell_side_angstrom": 11.462, "positions_angstrom": {"Ge": [[6.024, 11.393, 10.448]], "O": [[5.27, 6.228, 3.47], [10.209, 10.083, 1.257], [9.666, 3.255, 1.65], [7.094, 0.063, 9.113], [0.512, 2.17, 8.759], [3.156, 5.776, 11.112], [9.363, 4.313, 10.779], [4.827, 10.798, 3.955], [1.226, 10.702, 3.68], [4.787, 10.069, 7.123], [0.477, 1.079, 1.84], [3.63, 1.003, 5.399], [7.329, 3.168, 0.41], [8.847, 7.025, 10.318], [3.687, 4.023, 3.744], [7.711, 8.197, 0.908], [6.962, 2.796, 9.274], [9.83, 0.813, 11.36], [5.524, 3.805, 2.288], [0.902, 1.74, 4.273], [3.191, 3.463, 1.02], [9.336, 9.815, 10.206], [3.578, 1.165, 8.012], [7.941, 10.354, 2.456], [4.456, 7.664, 7.196], [5.497, 10.719, 1.427], [2.607, 3.524, 9.883], [6.807, 8.603, 8.951], [10.045, 7.169, 1.921], [6.237, 4.244, 4.92], [2.365, 0.957, 10.246], [0.445, 6.153, 6.711], [0.264, 10.559, 10.601], [0.542, 2.778, 11.229], [0.94, 8.234, 2.868], [3.146, 9.516, 2.302], [2.163, 2.82, 6.43], [10.193, 0.169, 3.458], [0.307, 8.284, 8.314], [4.834, 3.032, 6.622], [5.96, 1.835, 4.432], [9.624, 5.04, 5.753], [4.25, 7.849, 9.872], [3.959, 1.545, 2.765], [1.819, 8.114, 10.68], [9.898, 3.803, 8.07], [5.079, 4.005, 10.705], [7.73, 7.212, 3.271], [4.516, 10.729, 9.789], [11.048, 2.283, 6.35], [9.47, 1.247, 8.168], [7.714, 3.353, 6.635], [8.103, 5.498, 1.327], [10.983, 6.658, 4.318], [6.662, 1.287, 6.667], [5.752, 8.689, 2.484], [11.217, 5.907, 9.241], [2.346, 10.277, 8.653], [6.955, 10.076, 11.258], [0.543, 4.273, 4.904], [5.571, 1.452, 11.13], [5.914, 8.319, 4.998], [8.321, 5.667, 8.007], [9.995, 9.059, 3.657], [2.243, 6.491, 8.689], [2.809, 8.851, 4.805]], "Si": [[9.558, 10.318, 2.732], [3.206, 0.099, 9.147], [8.786, 4.487, 7.009], [1.513, 2.338, 10.016], [4.014, 3.131, 2.37], [0.343, 0.549, 3.363], [3.571, 2.042, 6.645], [10.884, 7.774, 3.192], [2.89, 7.012, 10.103], [1.999, 9.3, 3.476], [3.512, 4.198, 11.052], [4.631, 10.008, 2.568], [6.873, 9.671, 1.425], [0.851, 2.793, 5.485], [10.246, 10.709, 11.213], [5.259, 4.614, 3.715], [6.253, 2.895, 10.713], [10.618, 2.32, 7.898], [4.645, 0.971, 4.154], [0.703, 6.695, 8.199], [6.286, 2.77, 5.826], [8.444, 6.976, 1.821], [11.139, 5.528, 5.433], [6.198, 7.516, 3.666], [8.607, 4.073, 0.725]], "Ti": [[7.616, 1.497, 8.131], [9.476, 5.541, 9.468], [1.084, 9.335, 9.569], [5.043, 8.797, 8.517], [8.017, 8.6, 10.287], [10.798, 2.051, 0.844], [4.375, 8.875, 5.876]]}}, "run_times": ["melt and quench on the learned potential PET-MAD-S 1.6 (with VASP's single points, to correct its pressure), 6 runs (99 to 102 atoms): 4,801 to 10,071 s each on 4 vCPUs (AMD EPYC).", "r²SCAN+rVV10 relaxation in VASP, 6 runs (99 to 102 atoms): 444 to 1,312 s each on 16 vCPUs (AMD EPYC).", "r²SCAN response to a field in VASP, 4 runs (99 to 102 atoms): 1,131 to 2,720 s each on 16 vCPUs (AMD EPYC).", "r²SCAN+rVV10 force constants in VASP, 4 runs (99 to 102 atoms): 730 to 1,792 s each on 16 vCPUs (AMD EPYC, Intel Xeon).", "r²SCAN+rVV10 elastic constants in VASP, 6 runs (99 to 102 atoms): 1,457 to 2,369 s each on 16 vCPUs (AMD EPYC, Intel Xeon).", "HSE06 levels in VASP, 4 runs (99 to 102 atoms): 135 to 252 s each on 16 vCPUs (AMD EPYC, Intel Xeon).", "r²SCAN optical spectrum in VASP, 4 runs (99 to 102 atoms): 304 to 848 s each on 16 vCPUs (AMD EPYC).", "r²SCAN response to a field in VASP (again, by damped steps, as the Born charges had missed their sum rule) (99 atoms): 2,558 s on 16 vCPUs (AMD EPYC)."]}